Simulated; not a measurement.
{"title": "F• breaking the Si–Ge back bond of (*Ge)₂(*SiF)SiF, from the Si side, on Si(100)-(2×1), with one F on each dimer atom", "sort": "a radical's attack on a back bond", "process": "chemical etching, by neutral molecules or atoms in a vacuum, with no ions, light or solvent", "equation": "(*Ge)₂(*SiF)SiF + F(g) → (*Ge)(*SiF)SiF₂ + *Ge•", "notation": "A star marks an atom that is bound to the rest of the solid, a dot a dangling bond, and (g) one molecule or atom in the gas.", "surface": "Si(100)-(2×1), with one F on each dimer atom. Ge took the place of two of the Si atoms that bind the reacting atom to the solid.", "molecules": ["F, fluorine atom"], "series": [{"series": "A radical breaks one of a surface atom's bonds (the etchant: F; the surface: Si(100)-(2×1), with one F on each dimer atom; the site: 1; the atom's end groups: F; the atom's bonds to the solid: 3; the atom that the radical attacks: the reacting one; the atom's replaced neighbours: 2 Ge; the kind of bond: one to the solid)", "what_changes": "the bond", "here": "to *Ge (a back bond)"}, {"series": "A radical breaks one of a surface atom's bonds (the etchant: F; the surface: Si(100)-(2×1), with one F on each dimer atom; the site: 1; the atom's end groups: F; the atom's bonds to the solid: 3; the atom that the radical attacks: the reacting one; the kind of bond: one to the solid)", "what_changes": "the atom's replaced neighbours, and where an atom has unlike bonds the one that breaks", "here": "2 Ge, bond to *Ge (a back bond)"}, {"series": "A radical breaks one of a surface atom's bonds (the etchant: F; the surface: Si(100)-(2×1), with one F on each dimer atom; the site: 1; the atom's end groups at first: F; the atom that the radical attacks: the reacting one; the atom's replaced neighbours: 2 Ge; the kind of bond: one to the solid; the earlier steps' gas: F₂)", "what_changes": "the number of earlier steps on that atom, and where an atom has unlike bonds the one that breaks", "here": "0, (*Ge)₂(*SiF)SiF, bond to *Ge (a back bond)"}, {"series": "A radical breaks one of a surface atom's bonds (the etchant: X; the surface: Si(100)-(2×1), with one X on each dimer atom; the site: 1; the bond: to *Ge (a back bond); the atom's end groups: X; the atom's bonds to the solid: 3; the atom that the radical attacks: the reacting one; the atom's replaced neighbours: 2 Ge)", "what_changes": "the halogen X", "here": "F"}], "method": {"slab": "The slab was cut from the bulk crystal, with 7 atomic layers and an H-capped back. The lowest 2 layers and their H are held. For this record DFT relaxed all but the 32 held atoms of the slab's 80 (Ge₂Si₅₄H₁₆F₈), in a periodic cell of 10.87 by 10.87 Å at 90° (1.18 nm²) that is 25 Å high.", "dft": "Plane-wave PAW DFT, with a cutoff of 570 eV (around which the plane waves fade out), a 2×2 mesh of k-points shifted from Γ by 0.5 and 0.5 of a step, Gaussian smearing of 0.01 eV and a dipole correction. Each gas is one molecule in a box, at the same cutoff. Structures were converged on r²SCAN+rVV10's own forces, to 0.03 eV/Å unless a doubt says otherwise, by our optimiser, in which a learned potential only chooses the next point. Each energy is then a single point with a search for lower electronic states, magnetic ones included. The values in HSE06-D3(BJ), rev-vdW-DF2 and RPBE are such single points on r²SCAN+rVV10's structures, and not those methods' own minima or saddles. RPBE has no dispersion term, so can put a state that dispersion binds, as it does a large adsorbed molecule, far too high.", "search": "Paths were searched with the potential PET-MAD (PET-MAD-S 1.6, learned from r²SCAN without spin), with D3(BJ) added. From 2 choices of reacting atoms it relaxed 113 poses with the bonds half made, tried to climb from 12 of them to saddles, and drove the bonds from 26 other starts, and found 33 paths, repeats included. The lowest paths, if any, were then tried in DFT. A lower path, or another reaction altogether, may exist. Any barrier between the gas and the path's start wasn't searched for in DFT. Beside those counts, a second search from 25 new starts, with another learned potential, offered DFT no further path. Paths that begin after some other reaction were refused. The lowest product was also sought by a second search, from new starts. Products with no other broken bond were also sought from every side of the bond. The searches for paths gave DFT none of this step. In a further try DFT led the etchant to the bond along 5 open lines, which PET-MAD had helped to choose. On a line, one of the etchant's atoms was held near points 0.2 Å apart while the rest relaxed roughly, and was then let go. Saddles were sought freely from the humps of any line that ended as asked. Of 5 starts, 4 gave the step's new bonds with no other change, and 1 took the etchant to another atom or bond. The path that is given came from that try.", "clusters": "A value “on a cluster” is the slab's in HSE06-D3(BJ), plus the named method's less HSE06-D3(BJ)'s on H15F2Ge2Si7, which is cut from each structure around the reacting atoms, with H on its 15 cut bonds. A gas is its own cluster. Those runs are the DFT code's, all-electron and scalar-relativistic, with the functionals in x2c-TZVPPall with added diffuse functions, and with no counterpoise correction. CCSD(T) is on restricted Hartree–Fock orbitals, with a frozen core and frozen natural orbitals, in x2c-TZVPPall, and MP2 adds the step to x2c-QZVPPall with diffuse functions, without extrapolating. Whatever the cluster leaves out, such as most of a molecule's binding by dispersion, stays the hybrid's. As a test of the cut, the change from r²SCAN+rVV10 to HSE06-D3(BJ) in the reaction energy differs by 0.07 eV between cluster and slab, or 2% of that value.", "zero_point_terms": "They are harmonic, from the vibrations of 9 atoms at and around the reacting bonds, with all the others held.", "warnings": "The optimiser's points go through the program's interface for dynamics, which can warn of a trajectory's energy whenever the search jumps to an unrelated structure. A real change of electronic state at a given structure shows against its single point, and is then listed as a doubt."}, "known_errors": ["For five abstractions of H from silanes and germane by H or Br atoms in the gas, whose measured activation energies are 0.03 to 0.22 eV, r²SCAN+rVV10 and HSE06-D3(BJ) gave no barrier, and CCSD(T) on r²SCAN+rVV10's paths was 67% too low, so all missed our mark. The highest step of one atom's removal didn't predict the measured activation energies of eight whole etches of Si and SiO₂, and missed our mark. Three of those, all by halogens or their atoms, had a stage for which no path to a stable product was found, and the other five were off by 0.8 eV on average (about 80%).", "In a random 44 steps with a whole barrier, a harder search from another seed moved that by a mean 0.04 eV (3%), and lowered no highest saddle by over 0.05 eV, but in two it found only a barrier 0.3 or 0.5 eV (5 or 48%) higher. Of eight with a partial or stray path, it lowered one by 1.05 eV (75% of those barriers' mean). Of 11 with no barrier, it gave a saddle in one. ", "Energies are electronic ones, extrapolated to no smearing, with no zero-point, thermal or entropy terms and no spin–orbit coupling. They hold for this slab and coverage, and the slab's size wasn't varied for this case."], "doubts": ["Semilocal DFT spreads an unpaired electron too widely, which usually lowers a radical's barriers, and can remove them.", "Some of these results are doubtful; see the notes after them."], "reacting_bonds": {"mechanism_searched": "The radical binds to the reacting Si atom, and the bond parts. An attack on the bond's other atom is another step.", "site_and_mechanism": "directly", "bonds_to_form": ["Si49–F81"], "bonds_to_break": ["Si49–Ge41"]}, "outcome": "No barrier was found along this path. DFT followed it to the reacted state. It starts 0.20 eV below the reactants apart, with the gas's nearest atom 2.9 Å from one of the surface's. The etchant was led in along one line, and was let go 2.0 Å from the atom at which it was aimed. From any point to a later one the energy rose by no more than 0.01 eV. On that line the radical first bound to the bond's other atom, and was led on from there. Along another line, on which it was led straight to its own atom, the bond also parted with no barrier. A free etchant may well be drawn to another atom first.", "values": [{"quantity": "barrier from the path's start to its end", "definition": "No saddle was found, in r²SCAN+rVV10. The other methods didn't test that.", "eV": {"r²SCAN+rVV10": 0.0}}, {"quantity": "reaction energy", "definition": "The energy of the path's end less that of the reactants apart. It's negative where the step releases energy. The product is the minimum in which this path ends, and may not be the lowest.", "eV": {"r²SCAN+rVV10": -3.91, "CCSD(T) on a cluster": -3.67, "HSE06-D3(BJ)": -3.62, "rev-vdW-DF2": -4.07, "RPBE": -3.55, "ωB97M-V on a cluster": -3.79}, "agreement": "The slab's 3 methods with dispersion agree on the sign, and span 0.45 eV, or 12% of r²SCAN+rVV10's value. RPBE, without dispersion, has the same sign as r²SCAN+rVV10.", "zero_point_term_to_add_eV": {"r²SCAN+rVV10": 0.06}}], "notes": ["A separate search over sites and conformers found no product of this equation alone that lies more than 0.05 eV below this path's.", "RPBE's values are less sure, since the program warned of the path's end (changed spin)."], "states": {"about": "All of these are r²SCAN+rVV10's, unless a key names another method. An atom's number is its place in the cell, and a bonded neighbour is any atom within about 1.3 times the sum of the covalent radii, which at a saddle can be a mere contact. Energies count from the surface before the step, with any arriving gas far away. Bader's charges are left out where their basins were doubtful, and on a slab with covalent bonds between like atoms, where their signs can mislead. Löwdin's are on another scale, and are too positive by the electrons that their orbitals miss, as their mean shows. Atoms' moments are Hirshfeld's. A slab's gap and edges are those of the whole thin slab at its k-points, surface states and underside included, so they aren't the material's own. Those points omit Γ, so they can overstate even the slab's gap, and serve only to compare states. The dipole is the whole cell's, and is positive where its positive end is on top.", "in_order": [{"state": "the surface before the step", "is": "a minimum", "lengths_Å": {"Si49–Ge41": 2.38}, "bonded_neighbours_Å": {"Ge41": "Si49 2.38, Si50 2.38, Si34 2.40, Si37 2.40", "Si49": "F73 1.60, Ge48 2.38, Ge41 2.38, Si52 2.42"}, "loewdin_charges_e": {"Ge41": -0.17, "Si49": 0.74, "mean of all atoms": 0.04}, "gap_eV": {"r²SCAN+rVV10": 1.43, "HSE06-D3(BJ)": 1.87}, "band_edges_from_the_vacuum_eV": {"r²SCAN+rVV10": {"highest_filled": -6.69, "lowest_empty": -5.26}, "HSE06-D3(BJ)": {"highest_filled": -7.06, "lowest_empty": -5.18}}, "dipole_e_Å": -1.0}, {"state": "the arriving gas", "is": "an atom of F", "bonded_neighbours_Å": {"F81": "none"}, "loewdin_charges_e": {"F81": 0.0, "mean of all atoms": 0.0}, "moments_muB": {"molecule": 1.0, "F81": 1.0}}, {"state": "the path's start", "is": "no minimum, but the outer end of the line along which the etchant was led", "energy_eV": -0.2, "lengths_Å": {"Si49–F81": 4.33, "Si49–Ge41": 2.38}}, {"state": "the path's end", "is": "a minimum", "energy_eV": -3.91, "lengths_Å": {"Si49–F81": 1.59, "Si49–Ge41": 3.26}, "bonded_neighbours_Å": {"Ge41": "Si37 2.37, Si50 2.38, Si34 2.38", "Si49": "F81 1.59, F73 1.61, Si52 2.39, Ge48 2.43", "F81": "Si49 1.59"}, "loewdin_charges_e": {"Ge41": -0.1, "Si49": 1.2, "F81": -0.45, "mean of all atoms": 0.04}, "moments_muB": {"cell": 1.0, "Ge41": 0.44}, "gap_eV": {"r²SCAN+rVV10": 0.53, "HSE06-D3(BJ)": 0.88}, "dipole_e_Å": -1.02}]}, "structures": {"about": "Positions in Å of the reacting groups and the atoms that hold them, with the vacuum along +z. The minima and saddles are r²SCAN+rVV10's. The slab is periodic in its plane, so two bonded atoms may be printed a cell apart.", "the path's start": "Si34 2.70 8.17 12.45; Si37 5.44 5.43 12.26; Ge41 4.13 6.76 13.77; Ge48 1.40 4.02 13.77; Si49 3.24 4.91 14.98; Si50 5.98 7.67 14.97; Si52 4.95 3.20 14.95; F73 2.86 5.28 16.49; F81 2.61 7.53 18.38", "the path's end": "Si34 2.68 8.19 12.42; Si37 5.43 5.41 12.24; Ge41 4.15 6.80 13.67; Ge48 1.44 4.05 13.84; Si49 3.12 4.34 15.56; Si50 5.95 7.65 14.97; Si52 5.08 3.09 14.99; F73 2.58 3.35 16.70; F81 3.23 5.73 16.34"}, "notes_on_the_results": {"doubts": ["The program warned of the electronic state or energy of the path's end (changed spin)."]}, "run_times": ["r²SCAN+rVV10 relaxation, with the learned potential PET-MAD choosing the steps, 6 runs (80 to 81 atoms): 48 to 2,406 s each on 16 vCPUs (AMD EPYC, Intel Xeon).", "r²SCAN+rVV10 single point, with a search for lower electronic states, 11 runs (80 to 81 atoms): 84 to 680 s each on 16 vCPUs (AMD EPYC, Intel Xeon).", "search for the step's paths with the learned potential PET-MAD and D3(BJ), 2 runs (81 atoms): 972 to 2,303 s each on 16 vCPUs (AMD EPYC, Intel Xeon).", "starts for a second search with the learned potential PET-MAD and D3(BJ), 2 runs (81 atoms): 101 to 132 s each on 8 vCPUs (AMD EPYC, Intel Xeon).", "searches for saddles and their ends with a learned potential, and not DFT, 2 runs (81 atoms): 14 to 53 s each on one shared H100.", "r²SCAN+rVV10 relaxation of a molecule in the DFT code, with the learned potential PET-MAD choosing the steps (1 atoms): 19 s on 8 vCPUs (AMD EPYC).", "r²SCAN+rVV10 single point of a molecule in the DFT code, with a search for lower electronic states (1 atoms): 22 s on 8 vCPUs (AMD EPYC).", "r²SCAN+rVV10 search for saddles and their ends in the DFT code, with the learned potential PET-MAD choosing the steps, 2 runs (81 atoms): 8,254 to 21,513 s each on 16 vCPUs (AMD EPYC, Intel Xeon).", "search for the lowest product with the learned potential PET-MAD and D3(BJ) (81 atoms): 220 s on 16 vCPUs (AMD EPYC).", "single points on a second search's paths with the learned potential PET-MAD and D3(BJ) (81 atoms): 45 s on 4 vCPUs (Intel Xeon).", "rev-vdW-DF2 single point of a molecule in the DFT code, with a search for lower electronic states (1 atoms): 17 s on 8 vCPUs (AMD EPYC).", "RPBE single point of a molecule in the DFT code, with a search for lower electronic states (1 atoms): 8 s on 8 vCPUs (AMD EPYC).", "HSE06-D3(BJ) single point of a molecule in the DFT code, with a search for lower electronic states (1 atoms): 10 s on 8 vCPUs (AMD EPYC).", "rev-vdW-DF2 single point, with a search for lower electronic states, 2 runs (80 to 81 atoms): 44 to 263 s each on 16 vCPUs (AMD EPYC).", "RPBE single point, with a search for lower electronic states, 2 runs (80 to 81 atoms): 40 to 69 s each on 16 vCPUs (AMD EPYC).", "HSE06-D3(BJ) single point, with a search for lower electronic states (80 atoms): 14 s on one H200.", "rev-vdW-DF2 single points on 3 structures in the DFT code, with a search for lower electronic states (81 atoms): 702 s on 16 vCPUs (AMD EPYC).", "RPBE single points on 3 structures in the DFT code, with a search for lower electronic states (81 atoms): 364 s on 16 vCPUs (Intel Xeon).", "HSE06-D3(BJ) single points on 3 structures in the DFT code, with a search for lower electronic states (81 atoms): 64 s on one H100.", "r²SCAN+rVV10 force constants by finite differences in the DFT code, 6 runs (80 to 81 atoms): 344 to 1,542 s each on 16 vCPUs (AMD EPYC, AMD EPYC 9755, Intel Xeon 6975P-C).", "r²SCAN+rVV10 force constants by finite differences in the DFT code (1 atoms): 24 s on 8 vCPUs (AMD EPYC).", "single points of a molecule or a capped cluster in HSE06-D3(BJ), ωB97M-V, r²SCAN+rVV10, in a triple-zeta basis, in the DFT code, 4 runs (1 to 33 atoms): 3 to 167 s each on 8 vCPUs (AMD EPYC, Intel Xeon).", "single points of a molecule or a capped cluster in HSE06-D3(BJ), ωB97M-V, r²SCAN+rVV10, in a triple-zeta basis, in the DFT code, 3 runs (34 atoms): 72 to 127 s each on 16 vCPUs (AMD EPYC, Intel Xeon).", "search for open lines to the bond with the learned potential PET-MAD and D3(BJ) (81 atoms): 863 s on 16 vCPUs (Intel Xeon).", "r²SCAN+rVV10 search for a direct attack in the DFT code, with the learned potential PET-MAD choosing the steps, 5 runs (81 atoms): 942 to 2,765 s each on 16 vCPUs (AMD EPYC, Intel Xeon).", "first guesses at the step's saddles with the learned potential PET-MAD and D3(BJ) (81 atoms): 141 s on 16 vCPUs (AMD EPYC).", "relaxations with a learned potential, and not DFT (81 atoms): 16 s on one shared H100.", "checks of the proposed structures with the learned potential PET-MAD and D3(BJ) (81 atoms): 34 s on 8 vCPUs (AMD EPYC).", "search for an intact product with the learned potential PET-MAD and D3(BJ) (81 atoms): 231 s on 16 vCPUs (AMD EPYC).", "HSE06-D3(BJ) single point, with a search for lower electronic states (81 atoms): 20 s on one H100.", "CCSD(T) of a molecule or a capped cluster in a triple-zeta basis, with MP2 in a quadruple-zeta one, in the DFT code, 2 runs (25 to 26 atoms): 271 to 898 s each on 32 vCPUs (AMD EPYC).", "CCSD(T) of a molecule or a capped cluster in a triple-zeta basis, with MP2 in a quadruple-zeta one, in the DFT code (1 atoms): 5 s on 8 vCPUs (AMD EPYC)."]}